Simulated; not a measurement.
{"formula": "Mg3Ag4In2Ga2", "space_group": "P-3m1", "property": "electric field gradients and quadrupole couplings", "method": {"name": "r²SCAN", "program": "dft", "known_error": "In our tests on 74 crystals, 83 quadrupole couplings of various elements lay typically 10% from the measured ones, and within 25% four times in five, though small ones can be far off."}, "notes": ["The gradients are for atoms at rest. Vzz is the tensor's principal value of largest size. A coupling is the size of eQVzz/h, for the isotope's tabulated quadrupole moment Q (Stone, IAEA, INDC(NDS)-0833, 2021). A site's number counts its element's sites in the structure's order.", "Spin–orbit coupling is left out, which can move the gradients at and beside In. In our tests it moved some heavy elements' by next to nothing, and Bi's in Bi₂Se₃ by over half."], "caution": "Some of these results are doubtful; see the notes after them.", "structure": {"cell": {"a": 4.551, "c": 12.336}, "sites": [["Mg", "1a", 0, 0, 0], ["Mg", "2c", 0, 0, 0.2522], ["Ag", "2d", "1/3", "2/3", 0.1071], ["Ag", "2d", "1/3", "2/3", 0.655], ["In", "2d", "1/3", "2/3", 0.422], ["Ga", "2d", "1/3", "2/3", 0.8695]], "relaxed_in": "r²SCAN", "starting_structure": "a calculated one from the Alexandria database"}, "values": {"sites": {"Mg1": {"Vzz_1e21_V_per_m2": null}, "Mg2": {"Vzz_1e21_V_per_m2": 0.27, "asymmetry": 0.0, "isotope": "25Mg", "quadrupole_coupling_size_MHz": 1.29, "highest_NQR_line_MHz": 0.386}, "Ag1": {"Vzz_1e21_V_per_m2": 6.33, "asymmetry": 0.0}, "Ag2": {"Vzz_1e21_V_per_m2": null}, "In": {"Vzz_1e21_V_per_m2": 3.55, "asymmetry": 0.0, "isotope": "115In", "quadrupole_coupling_size_MHz": 66.2, "highest_NQR_line_MHz": 11.0}, "Ga": {"Vzz_1e21_V_per_m2": 3.67, "asymmetry": 0.0, "Vzz_axis": "along c (towards a neighbouring Ag)", "isotope": "69Ga", "quadrupole_coupling_size_MHz": 15.2, "highest_NQR_line_MHz": 7.59}}}, "ground_state": {"method": "r²SCAN", "program": "dft", "energy_above_hull_meV_per_atom": 62, "magnetic_order": "none"}, "notes_on_the_results": {"notes": ["In 10²¹ V/m², Vzz comes out as −0.1 (asymmetry 0.00) at Mg1 and −0.13 (asymmetry 0.00) at Ag2. That isn't given as a value, since it changes much with the k-points.", "At Ga, a coarser mesh of k-points changes the gradient by 10%.", "By Löwdin's projections, Ga's p orbital along the axis of Vzz holds 0.96 electrons, and the two across it 1.13 each on average. These counts move charge from anions to cations, so they compare only between sites with like neighbours, and to about 0.03 electron. In our tests an imbalance of under 0.2 electron followed the gradient poorly.", "At Mg2, Ag1 and In, a coarser mesh of k-points may change the gradient by up to a quarter, or by 0.04 × 10²¹ V/m² where it is small."]}, "run_times": {"this_property": ["r²SCAN single point with electric field gradients (11 atoms, 900 k-points): 15 s on 16 vCPUs (AMD EPYC).", "r²SCAN single point with electric field gradients (11 atoms, 484 k-points): 21 s on 4 vCPUs (AMD EPYC).", "r²SCAN single point (11 atoms, 484 k-points): 40 s on 4 vCPUs (Intel Xeon).", "Together these used 8.1 vCPU-minutes."]}}